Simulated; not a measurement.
{"formula": "MgZn7O8", "space_group": "P3m1", "property": "electric field gradients and quadrupole couplings", "method": {"name": "r²SCAN", "program": "dft", "known_error": "In our tests on 74 crystals, 83 quadrupole couplings of various elements lay typically 10% from the measured ones, and within 25% four times in five, though small ones can be far off."}, "notes": ["The gradients are for atoms at rest. Vzz is the tensor's principal value of largest size. A coupling is the size of eQVzz/h, for the isotope's tabulated quadrupole moment Q (Stone, IAEA, INDC(NDS)-0833, 2021). A site's number counts its element's sites in the structure's order.", "The remaining notes are on the crystal's structure and ground state.", "The gap of an oxide of Zn, Cd, In or tetravalent Sn in r²SCAN is often half the real one."], "values": {"sites": {"Mg": {"Vzz_1e21_V_per_m2": 0.26, "asymmetry": 0.0, "isotope": "25Mg", "quadrupole_coupling_size_MHz": 1.23, "highest_NQR_line_MHz": 0.369}, "Zn1": {"Vzz_1e21_V_per_m2": 0.61, "asymmetry": 0.0, "Vzz_axis": "along c (towards a neighbouring O)", "isotope": "67Zn", "quadrupole_coupling_size_MHz": 1.79, "highest_NQR_line_MHz": 0.537}, "Zn2": {"Vzz_1e21_V_per_m2": 0.86, "asymmetry": 0.65, "Vzz_axis": "towards a neighbouring O", "isotope": "67Zn", "quadrupole_coupling_size_MHz": 2.54, "highest_NQR_line_MHz": 0.712}, "Zn3": {"Vzz_1e21_V_per_m2": 0.36, "asymmetry": 0.01, "Vzz_axis": "towards a neighbouring O", "isotope": "67Zn", "quadrupole_coupling_size_MHz": 1.08, "highest_NQR_line_MHz": 0.323}, "O1": {"Vzz_1e21_V_per_m2": -3.42, "asymmetry": 0.0, "isotope": "17O", "quadrupole_coupling_size_MHz": 2.12, "highest_NQR_line_MHz": 0.635}, "O2": {"Vzz_1e21_V_per_m2": -0.25, "asymmetry": 0.0, "isotope": "17O", "quadrupole_coupling_size_MHz": 0.153, "highest_NQR_line_MHz": 0.046}, "O3": {"Vzz_1e21_V_per_m2": -0.23, "asymmetry": 0.14, "isotope": "17O", "quadrupole_coupling_size_MHz": 0.145, "highest_NQR_line_MHz": 0.043}, "O4": {"Vzz_1e21_V_per_m2": -3.33, "asymmetry": 0.13, "isotope": "17O", "quadrupole_coupling_size_MHz": 2.06, "highest_NQR_line_MHz": 0.616}}}, "structure": {"cell": {"a": 6.479, "c": 5.198}, "sites": [["Mg", "1a", 0, 0, 0], ["Zn", "1b", "1/3", "2/3", 0.4987], ["Zn", "3d", 0.5007, 0.4993, 0.9979], ["Zn", "3d", 0.8332, 0.1668, 0.5005], ["O", "1a", 0, 0, 0.3794], ["O", "1b", "1/3", "2/3", 0.8801], ["O", "3d", 0.5001, 0.4999, 0.3797], ["O", "3d", 0.8342, 0.1658, 0.881]], "relaxed_in": "r²SCAN", "starting_structure": "a calculated one from the Materials Project"}, "ground_state": {"method": "r²SCAN", "program": "dft", "energy_above_hull_meV_per_atom": 12, "magnetic_order": "none"}, "run_times": {"this_property": ["r²SCAN single point with electric field gradients (16 atoms, 243 k-points): 19 s on 4 vCPUs (AMD EPYC)."]}}